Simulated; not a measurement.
{"formula": "WFeNi14", "space_group": "P4/mmm", "property": "plasma frequency and Fermi velocity", "method": {"name": "r²SCAN", "program": "The DFT code and BoltzTraP2 26.3.1", "known_error": "In our tests on 28 metals, its plasma frequencies missed the measured ones by 13% in the median and were mostly too high, most of all in the magnets Fe and FeSn, at 1.7 and 2.6 times the measured."}, "notes": ["BoltzTraP2 interpolated the bands from 5110 irreducible k-points. The sums over the Fermi surface are at 300 K, without spin–orbit coupling. The plasma frequency is Drude's, unscreened. All electrons are taken to have one mean free path λ, which isn't calculated. Correlations that make electrons heavier are left out.", "These are the figures of the magnetic order that is given, and can change much with that order.", "The remaining notes are on the crystal's structure and ground state.", "r²SCAN puts the magnetic metals Cr, Fe and Co too low in energy beside many of their compounds, so one that has been made can seem unstable, most of all where that element is among its competing phases.", "r²SCAN can give a metal moments that are too large, or that the real one lacks, and can choose the wrong order."], "values": {"plasma_frequency_eV": 3.03, "rms_fermi_velocity_1e5_m_per_s": 1.82, "resistivity_times_mean_free_path_1e-16_ohm_m2": 13.6, "lowest_plasma_frequency_eV": 2.42, "highest_plasma_frequency_eV": 3.29, "resistivity_times_mean_free_path_along_best_axis_1e-16_ohm_m2": 12.4, "resistivity_times_mean_free_path_along_worst_axis_1e-16_ohm_m2": 17.2, "spin_polarisation_of_current_percent": 27}, "structure": {"cell": {"a": 4.99, "c": 7.007}, "sites": [["W", "1a", 0, 0, 0], ["Fe", "1c", 0.5, 0.5, 0], ["Ni", "1b", 0, 0, 0.5], ["Ni", "1d", 0.5, 0.5, 0.5], ["Ni", "2e", 0, 0.5, 0.5], ["Ni", "2f", 0, 0.5, 0], ["Ni", "8r", 0.2513, 0.2513, 0.253]], "relaxed_in": "r²SCAN", "starting_structure": "a calculated one from the Alexandria database"}, "ground_state": {"method": "r²SCAN", "program": "dft", "energy_above_hull_meV_per_atom": 43, "magnetic_order": "ferromagnetic"}, "notes_on_the_results": {"notes": ["The plasma frequency is 3.29 eV in the ab plane and 2.42 along c, with a root mean square of 3.03.", "The resistivity times λ is 12.4 × 10⁻¹⁶ Ω m² in the ab plane and 17.2 along c, with a harmonic mean of 13.6.", "The mean plasma frequency is 2.41 eV for the majority spin and 1.83 eV for the minority spin, which add in squares. In these sums the two spins have 0.13 and 1.03 states per eV and atom, with root-mean-square velocities of 4.40 and 1.16 × 10⁵ m/s. With one relaxation time, the current's spin polarisation is 27%, in favour of the majority spin."]}, "run_times": {"this_property": ["r²SCAN single point with band energies, 45 runs (16 atoms, 1,210 k-points, spin-polarised): from 41 s (bands at 140 k-points) to 3.2 min (bands at 255 k-points) on 16 vCPUs, summing to 76 min.", "BoltzTraP2, band interpolation and Boltzmann transport, 5 runs (16 atoms): from 7 s (25 bands, 280 irreducible k-points) to 38 s (26 bands, 1,869 irreducible k-points) on 4 vCPUs (AMD EPYC), summing to 80 s.", "BoltzTraP2, band interpolation and Boltzmann transport (16 atoms, 26 bands, 5,110 irreducible k-points): 2.7 min on 32 vCPUs (AMD EPYC).", "Together these used 22 vCPU-hours."]}}